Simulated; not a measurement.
{"formula": "CuInSe2", "space_group": "I-42d", "property": "core-level binding energy in X-ray photoemission", "of": {"line": "Se 3d5/2"}, "method": {"name": "HSE06 without the valence electrons' spin–orbit coupling, with a core electron taken out of one atom in a supercell of 64 atoms, and the valence electrons relaxed (ΔSCF)", "program": "dft", "known_error": "In our tests without moments, this calculation in HSE06 put 15 measured lines of elements past Ti too low by 0.4 to 2.8 eV, so only differences between one element's crystals should be set against measurements."}, "notes": ["Counted from the valence band's top, an energy tells as much of that top as of the atom's charge, and a spectrum that is counted from the Fermi level would lie higher.", "The energies are the calculation's own, with no measured line to set their scale. In the supercell, the DFT code's search for a lower state of the electrons was off. Satellites, vibrations and surfaces are left out.", "The remaining notes are on the crystal's structure and ground state.", "r²SCAN puts Cu's and Ag's filled d levels too high, so such a compound's gap is typically 0.6 to 1.1 eV too narrow, and can close."], "caution": "Some of these results are doubtful; see the notes after them.", "structure": {"cell": {"a": 5.803, "c": 11.67}, "sites": [["Cu", "4a", 0, 0, 0], ["In", "4b", 0, 0, 0.5], ["Se", "8d", 0.2205, 0.25, 0.125]], "relaxed_in": "r²SCAN", "starting_structure": "a measured one from the Crystallography Open Database"}, "values": {"binding_energy_from_the_valence_band_top_eV": null, "counted_from": "the valence band's top"}, "ground_state": {"method": "r²SCAN", "program": "dft", "energy_above_hull_meV_per_atom": 0, "magnetic_order": "none"}, "notes_on_the_results": {"notes": ["The hole leaves the supercell charged, and the permittivity with which that is corrected for couldn't be calculated. So the energies are too low, by up to about 1.5 eV in a supercell of the usual size, and aren't counted as this crystal's values. The range over the sites needs no such correction.", "These are the figures that aren't counted. Se 53.13 eV.", "In HSE06 it has a gap of 0.8 eV on this calculation's k-points, where its ground state's own bands leave none. The zero is that of those few points."]}, "run_times": {"this_property": ["HSE06 single point (8 atoms, 128 k-points): 37 s on 16 vCPUs (AMD EPYC).", "HSE06 ΔSCF core-level binding energy from a ground state and a spin-polarised core-hole run (64 atoms, 9 k-points): 86 min on 32 vCPUs (Intel Xeon).", "r²SCAN single point, 2 runs (8 atoms): 7 s (72 k-points) and 11 s (128 k-points) on 4 vCPUs (AMD EPYC).", "r²SCAN ΔSCF core-level binding energy from a ground state and a spin-polarised core-hole run (64 atoms, 16 k-points): 7.1 min on 16 vCPUs (AMD EPYC).", "Together these used 48 vCPU-hours."]}}